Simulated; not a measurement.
{"formula": "Ca2TaVO6", "space_group": "P-1", "property": "band gap and magnetic moments under pressure", "method": {"name": "r²SCAN+U (U = 1 eV on V), from cells of slightly less and more volume with the shape and atoms relaxed, at 0 K", "program": "dft", "known_error": "In our tests of r²SCAN on nine mostly stiff crystals without moments, the gap's dE/d ln V was on average 1.0 eV from the measured one and its dE/dP 7 meV per GPa, though a soft crystal's error per GPa can be many times that, and those tests say nothing of a magnet's slopes."}, "notes": ["The slopes leave out spin–orbit coupling, which can change them.", "The remaining notes are on the crystal's structure and ground state.", "In our tests on oxides, the gap in r²SCAN with a U missed measured ones by 0.5 eV on average, and was about as often too wide as too narrow.", "r²SCAN+U can choose the wrong magnetic order, or give one to a crystal that really has none.", "With a U, an order of the d orbitals can distort a crystal far more than it really does."], "caution": "Some of these results are doubtful; see the notes after them.", "structure": {"cell": {"a": 5.434, "b": 5.595, "c": 7.693, "alpha": 90.08, "beta": 90.12, "gamma": 90.15}, "sites": [["Ca", "2i", 0.0089, 0.5409, 0.2499], ["Ca", "2i", 0.4867, 0.0611, 0.2505], ["Ta", "1a", 0, 0, 0], ["Ta", "1b", 0, 0, 0.5], ["V", "1e", 0.5, 0.5, 0], ["V", "1h", 0.5, 0.5, 0.5], ["O", "2i", 0.0928, 0.0279, 0.7502], ["O", "2i", 0.1965, 0.2865, 0.0489], ["O", "2i", 0.1995, 0.2899, 0.4537], ["O", "2i", 0.289, 0.802, 0.4545], ["O", "2i", 0.2917, 0.7982, 0.0446], ["O", "2i", 0.4172, 0.5239, 0.75]], "relaxed_in": "r²SCAN+U (U = 1 eV on V)", "starting_structure": "a calculated one from the Materials Project"}, "values": {"gap_slope_with_pressure_meV_per_GPa": -5.5, "gap_slope_with_log_volume_eV": 0.96, "least_direct_gap_slope_with_log_volume_eV": 0.92, "log_moment_slope_with_log_volume": 0.24, "hydrostatic_bulk_modulus_GPa": 176}, "ground_state": {"method": "r²SCAN+U", "program": "dft", "energy_above_hull_meV_per_atom": 14, "band_gap_eV": 1.35, "band_gap_with_spin_orbit_eV": 1.34, "magnetic_order": "antiferromagnetic"}, "notes_on_the_results": {"notes": ["With 2% less and more volume (steps of 0.02 in ln V), and the shape and atoms relaxed, in the same magnetic order, the pressure changes by +3.68 and −3.37 GPa, which is a bulk modulus of 176 GPa. Each 1% of volume changes a by 0.37%, b by 0.32% and c by 0.31%, and the angles too.", "The r²SCAN+U gap changes by −20 meV when squeezed and by +19 meV when stretched, so dE/d ln V is 0.96 eV and dE/dP is −5.5 meV per GPa.", "The least direct gap changes by −20 meV when squeezed and by +17 meV when stretched, so its dE/d ln V is 0.92 eV and its dE/dP is −5.2 meV per GPa.", "The integral of the spin density's size, which is 0.21 μB per atom, changes by −0.47% when squeezed and by +0.48% when stretched, so d ln m/d ln V is 0.24.", "A slope of under 1 eV in the volume is within the method's error, so even its sign is unsure.", "The remaining notes are on the crystal's structure and ground state.", "The crystal's structure is within 0.1 Å of space group P2_1/m.", "The crystal's relaxation began in space group P2_1/m with 20 atoms in the primitive cell, and didn't keep that symmetry.", "The crystal lies 14 meV per atom above another structure of this formula, one from Alexandria in space group P2_1/c."]}, "run_times": {"this_property": ["r²SCAN+U relaxation in a fixed cell, 9 runs (40 atoms, 84 k-points, spin-polarised): from 2.0 min (1 step) to 8.3 min (5 steps) on 16 vCPUs, summing to 46 min.", "r²SCAN+U single point with band energies, 3 runs (40 atoms, 84 k-points, bands at 41 k-points, spin-polarised): 78 s to 1.9 min each on 16 vCPUs (AMD EPYC), summing to 5.1 min.", "Together these used 14 vCPU-hours."]}}